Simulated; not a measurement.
{"formula": "Hf3TaFe8", "space_group": "R3m", "property": "electric field gradients and quadrupole couplings", "method": {"name": "r²SCAN", "program": "dft", "known_error": "In our tests on 74 crystals, none a known magnet or with a U, 83 quadrupole couplings lay typically 10% from the measured ones, but small ones can be far off, and in four salts with nearly degenerate d orbitals Fe's Mössbauer splittings were mostly 1.6 to 3 times too large."}, "notes": ["The gradients are for atoms at rest. Vzz is the tensor's principal value of largest size. A coupling is the size of eQVzz/h, for the isotope's tabulated quadrupole moment Q (Stone, IAEA, INDC(NDS)-0833, 2021). A site's number counts its element's sites in the structure's order.", "Spin–orbit coupling is left out, which can move the gradients at and beside Hf and Ta. In our tests it moved some heavy elements' by next to nothing, and Bi's in Bi₂Se₃ by over half.", "The gradients are those of the magnetic state, whose order, uneven filling of the orbitals or slight distortion can give a site a gradient or an asymmetry that the structure's symmetry forbids. Where it makes a site's atoms differ, the largest is given. An NQR line leaves out the hyperfine field of that order, which would split it.", "The remaining notes are on the crystal's structure and ground state.", "r²SCAN puts the magnetic metals Cr, Fe and Co too low in energy beside many of their compounds, so one that has been made can seem unstable, most of all where that element is among its competing phases.", "The magnetic orders were compared without spin–orbit coupling, which is strong on Ta, and can change which is lowest.", "r²SCAN can give a metal moments that are too large, or that the real one lacks, and can choose the wrong order."], "caution": "Some of these results are doubtful; see the notes after them.", "values": {"sites": {"Hf1": {"Vzz_1e21_V_per_m2": 2.01, "asymmetry": 0.0, "Vzz_axis": "along c (towards a neighbouring Hf)", "isotope": "177Hf", "quadrupole_coupling_size_MHz": 164, "highest_NQR_line_MHz": 35.1}, "Hf2": {"Vzz_1e21_V_per_m2": 0.91, "asymmetry": 0.0, "Vzz_axis": "along c (towards a neighbouring Hf)", "isotope": "177Hf", "quadrupole_coupling_size_MHz": 73.9, "highest_NQR_line_MHz": 15.8}, "Hf3": {"Vzz_1e21_V_per_m2": -1.72, "asymmetry": 0.0, "Vzz_axis": "along c (towards a neighbouring Ta)", "isotope": "177Hf", "quadrupole_coupling_size_MHz": 140, "highest_NQR_line_MHz": 30.0}, "Ta": {"Vzz_1e21_V_per_m2": -1.42, "asymmetry": 0.0, "isotope": "181Ta", "quadrupole_coupling_size_MHz": 108, "highest_NQR_line_MHz": 23.2}, "Fe1": {"Vzz_1e21_V_per_m2": -5.29, "asymmetry": 0.0}, "Fe2": {"Vzz_1e21_V_per_m2": -4.59, "asymmetry": 0.0}, "Fe3": {"Vzz_1e21_V_per_m2": -5.04, "asymmetry": 0.0}, "Fe4": {"Vzz_1e21_V_per_m2": -4.83, "asymmetry": 0.01}}}, "structure": {"cell": {"a": 4.939, "c": 24.2}, "sites": [["Hf", "3a", 0, 0, 0], ["Hf", "3a", 0, 0, 0.1256], ["Hf", "3a", 0, 0, 0.5016], ["Ta", "3a", 0, 0, 0.6259], ["Fe", "3a", 0, 0, 0.3131], ["Fe", "3a", 0, 0, 0.8133], ["Fe", "9b", 0.1669, 0.8331, 0.3958], ["Fe", "9b", 0.1666, 0.8334, 0.8973]], "relaxed_in": "r²SCAN", "starting_structure": "a calculated one from the Alexandria database"}, "ground_state": {"method": "r²SCAN", "program": "dft", "energy_above_hull_meV_per_atom": 5, "magnetic_order": "ferrimagnetic"}, "notes_on_the_results": {"notes": ["At Ta, Fe1, Fe2, Fe3 and Fe4, a coarser mesh of k-points may change the gradient by up to a quarter, or by 0.04 × 10²¹ V/m² where it is small.", "The remaining notes are on the crystal's structure and ground state.", "Learned potentials relaxed some other structures of this formula and put them higher, and DFT didn't calculate them, so one may still be lower."]}, "run_times": {"this_property": ["r²SCAN single point with electric field gradients, 2 runs (12 atoms, spin-polarised): 51 s (500 k-points) and 87 s (1,323 k-points) on 16 vCPUs (AMD EPYC)."]}}